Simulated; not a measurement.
{"series": "Guests put into the same voids of amorphous NbN, in which only the guest changes", "guest": "Zr", "host": "amorphous NbN", "what": "One extra Zr atom, put in turn into each cell's roomiest void and the roomiest that lies 4.5 Å or more from that, and the lowest way that was found out of the place in which it comes to rest. That can be the site of a host atom, which it has pushed away. These are single hops, often uphill or with neighbours moving too, and not a path across the film.", "method": "Plane-wave PAW DFT in our DFT code, in neutral cells at the host's own lattice, with a Gaussian smearing of 0.1 eV and no vibrational terms. r²SCAN relaxed the atoms to about 0.025 eV/Å, and ran climbing-image elastic bands to 0.06, at the one k-point (¼, ¼, ¼) and without the program's default test that a top has only one unstable direction. Its energies are single points with a search for lower electronic states, on a shifted 2×2×2 mesh, with a smooth cutoff centred on 510 eV, and are extrapolated to no smearing. PBEsol and RPBE have the same structures, scaled to the host's volume in that functional, with no relaxation or search of their own, so a very low barrier can come out negative. They start from r²SCAN's state, or for a foreign guest from V to Ni afresh, with a moment on it.", "search": "The learned potential PET-MAD-S 1.6 let the guest fall, up to six times, to any lower state that it found within 2 Å or behind a barrier under 0.3 eV. It then pulled it in up to 16 directions until it rested in a well 2 Å or more away, and relaxed up to six of those paths. r²SCAN ran up to four of the lowest. From r²SCAN's start, another learned potential then made bands to up to 32 points around the guest, and r²SCAN ran up to three of the lowest. Where r²SCAN met a lower start, both searches proposed again from there, for up to six rounds in all. r²SCAN's lowest band from the last start that moves the guest 1.8 Å or more is given, with any that ends in a well preferred. In 1 of the voids a like guest's result pointed to a much lower path or site, so its path, or its whole structure with this guest in its place, was tried too, with more rounds from any lower start. ", "definitions": "The solution energy is the cell's with the guest, less the host's and that of an atom of the guest's element. Where the host relaxed to a lower state once the guest was taken out, that state is the reference (host_settled_by_eV). The barrier is the path's top over its start, and the top over the element is the sum of those two. Any settling of the glass along the path counts in its top and end. Where the guest's resting place includes the chief moves of a still lower state, which the same cell reached once a guest was taken out in another run, that one is the reference (host_settled_in_another_run_by_eV). An element's reference is its crystal, relaxed in each functional: hexagonal close-packed Zr. A rate is (kT/h) exp(−barrier/kT), with that prefactor assumed, for a guest that is already at the start. It ignores the hop back, and so is no rate of diffusion. Neighbours lie within 0.45 Å of the sum of the two covalent radii. Charges and volumes are Bader's, and are null where the program warned of unstable basins at or beside the guest, and for Be, whose charges proved erratic. Moments are Hirshfeld's, and in a host that is otherwise no magnet a small one on the cell alone may be an artefact. atoms_near lists those within 3.6 Å of the guest, by their x, y and z from it in Å. band is at the one k-point, and gives each image's distance of the guest from its start in Å, and its energy in eV. Of the other bands, an unfinished one was usually stopped as too high, so its top is no saddle, and one to no well ends under 0.05 eV below its top. band's_warnings are the program's own codes. estimated_change_at_a_relaxed_volume_eV comes from the pressures and the bulk modulus, and isn't included in any value.", "lab_check": "This missed its check. It rests on three loose measurements of Cu's activation energy, with a mark of 25% on average. The last probably includes the energy of solution, and our mean top over the element is 58% under it. We found no value that we could use for amorphous Ta–N, Ta–Si–N, Ti–Si–N, W–N or a carbide. In 32 scored cases in metallic glasses the same barrier was on average 53% off, and too low in all. So these single hops' barriers and rates shouldn't be taken for those of long-range diffusion. No solution energy was checked.", "known_errors": "Sites differ, so in nitrides and carbides a case's mean solution energy has a standard error of about 0.24 eV (34% of its typical size), and its mean barrier one of 0.23 eV (18%). In other hosts those are 0.16 eV (26%) and 0.18 eV (16%). A missed path leaves a barrier too high, and a missed site leaves a solution energy too high and usually its barrier too low. A settling of the glass that no run exposed counts as binding, and leaves a solution energy too low. The later rounds of the search lowered the first round's top by over 0.1 eV in 161 of 791 voids. In 5% of hops the motion across the top is chiefly the host's, so the barrier of the guest's own step may differ. In 15 cases, a search twice as hard from another seed moved 90 solution energies by a mean of 0.24 eV (31% of their mean size): 22 down and 14 up by over 0.1 eV, and at worst by 2.0. It moved 88 barriers by a mean of 0.29 eV (22% of their mean size): 22 down and 24 up by over 0.1 eV, and at worst by 2.5. It moved those 15 cases' mean barriers by a mean of 0.16 eV (12% of their mean size). Going from the one k-point to the mesh moved 1309 barriers of voids and vacancies by a mean of 0.05 eV (5% of their mean size), and a 3×3×3 mesh then moved 16 voids' barriers by a mean of 0.02 eV (1% of their mean size). VASP's r²SCAN, on the same structures, differed from 23 barriers by a mean of 0.005 eV (0.5% of their mean size). The test of a top's order left 13 voids' barriers unchanged, 12 of them in metallic glasses. Three more, in trial cells of nitrides, gave no comparison, as the repeat found a lower start. No larger cell was tried.", "the_host": {"cells": "3 periodic cells with no surface, chosen from four or five for a low energy and no strong Bragg peak, though so small a cell can be partly ordered or demixed. Learned potentials quenched them from the melt (NEP89, under 1 GPa, at about 100 K/ps; PET-MAD-S 1.6 at about 200 K/ps), with springs to keep hot anions from pairing. The learned PET-MAD-S 1.6 annealed each briefly and kept whichever of 500 or more local disturbances, swaps of unlike atoms among them, lowered it, and r²SCAN relaxed it to about zero stress. Such a glass can still settle further, and a deposited film can be more porous, less pure or crystalline.", "atoms_in_a_cell": {"N": 56, "Nb": 56}, "in_r²SCAN_without_spin": {"density_g_cm3": 7.47, "one_cell's_rough_bulk_modulus_GPa": 240, "states_at_the_Fermi_level_per_eV_and_atom": 0.36, "mean_Bader_charges_e": {"N": -1.64, "Nb": 1.64}}}, "over_the_voids": {"solution_energy_eV": {"count": 6, "mean": {"PBEsol": -1.23, "RPBE": -0.67}, "r²SCAN's_range": [-2.31], "r²SCAN's_standard_error": 0.29, "methods'_agreement_beyond_0.05_eV": {"on_each_member's_sign": {"agree": 5, "disagree": 0, "too_close_to_tell": 1}, "on_each_pair's_order": {"agree": 11, "disagree": 4}}}, "barrier_eV": {"count": 6, "mean": {"r²SCAN": 1.85, "PBEsol": 1.83, "RPBE": 1.78}, "r²SCAN's_range": [2.47], "r²SCAN's_standard_error": 0.33, "methods'_agreement_beyond_0.05_eV": {"on_each_member's_sign": {"agree": 6, "disagree": 0}, "on_each_pair's_order": {"agree": 12, "disagree": 1, "too_close_to_tell": 2}}}, "top_over_the_element_eV": {"count": 6, "mean": {"r²SCAN": 0.88, "PBEsol": 0.59, "RPBE": 1.11}, "r²SCAN's_range": [0.15, 1.7], "r²SCAN's_standard_error": 0.27, "methods'_agreement_beyond_0.05_eV": {"on_each_member's_sign": {"agree": 4, "disagree": 2}, "on_each_pair's_order": {"agree": 12, "disagree": 1, "too_close_to_tell": 2}}}}, "voids": [{"cell": 1, "solution_energy_eV": {"r²SCAN": -0.87, "PBEsol": -1.15, "RPBE": -0.63}, "barrier_eV": {"r²SCAN": 1.91, "PBEsol": 1.8, "RPBE": 1.87}, "top_over_the_element_eV": {"r²SCAN": 1.03, "PBEsol": 0.65, "RPBE": 1.24}, "end_over_start_eV": {"r²SCAN": 1.63, "PBEsol": 1.33, "RPBE": 1.51}, "log10_of_the_hop's_rate_per_s": {"100 °C": {"r²SCAN": -12.8, "PBEsol": -11.4, "RPBE": -12.3, "spread": 1.4}, "400 °C": {"r²SCAN": -1.1, "PBEsol": -0.3, "RPBE": -0.8, "spread": 0.8}}, "in_r²SCAN": {"start's_distance_from_the_void_Å": 0.5, "at_the_start": {"neighbours": {"N": {"count": 5, "shortest_Å": 2.09, "mean_Å": 2.23}, "Nb": {"count": 10, "shortest_Å": 2.79, "mean_Å": 3.03}}, "charge_e": 1.61, "volume_Å³": 11.7, "moment_μB": 0.0, "atoms_near": "N 1.45 0.87 1.23; N -0.18 2.00 -0.87; N -2.13 0.04 -0.56; N 0.28 -2.12 -0.64; N -0.16 -1.37 2.00; Nb 1.61 -2.03 1.02; Nb -1.89 2.05 0.61; Nb -0.06 0.75 2.79; Nb -1.60 -1.97 -1.45; Nb 1.24 -1.32 -2.31; Nb 2.93 0.28 -0.24; Nb -1.45 0.99 -2.43; Nb 1.35 1.65 -2.42; Nb -2.96 -0.87 1.15; N -2.19 0.70 2.38; N -0.28 2.78 1.90; Nb 1.48 2.99 0.71; N -0.74 -1.07 -3.17"}, "host_atoms_displaced_over_1_Å_at_the_start": {}, "rise_in_the_cell's_pressure_on_insertion_GPa": 2.0, "estimated_change_at_a_relaxed_volume_eV": {"solution_energy": -0.08, "barrier": 0.0}, "at_the_top": {"neighbours": {"N": {"count": 5, "shortest_Å": 2.08, "mean_Å": 2.28}, "Nb": {"count": 10, "shortest_Å": 2.72, "mean_Å": 3.17}}, "charge_e": 1.66, "volume_Å³": 13.2, "moment_μB": 0.0, "atoms_near": "N 0.61 1.99 0.02; N 0.41 -1.78 1.08; N -0.15 -1.23 -1.73; N 2.44 0.12 0.13; N 0.78 0.73 2.41; Nb 1.96 -1.41 -1.26; Nb -0.91 2.01 1.77; Nb -1.88 -2.05 1.06; Nb 2.16 1.50 -1.45; Nb -2.09 -0.79 -2.29; Nb 2.36 -0.85 2.11; Nb -0.39 -0.98 3.12; Nb 2.15 2.12 1.46; N -2.81 1.13 -1.64; Nb 0.55 -0.21 -3.44; Nb -3.58 0.28 0.07"}, "moving_most_across_the_top": "N, 2.1 Å from the guest", "at_the_end": {"neighbours": {"N": {"count": 5, "shortest_Å": 2.14, "mean_Å": 2.28}, "Nb": {"count": 10, "shortest_Å": 2.7, "mean_Å": 3.15}}, "charge_e": 1.58, "volume_Å³": 13.2, "moment_μB": 0.0}, "jump_Å": 2.18, "neighbours_left_behind": 7, "other_atoms_that_moved_over_1_Å": ["N 2.4", "Nb 1.7", "N 1.2"], "band": [[0.0, 0.0], [0.1, -0.03], [0.1, 0.13], [0.2, 0.59], [0.1, 0.39], [0.1, 0.35], [0.1, 0.52], [0.4, 1.1], [1.2, 1.74], [1.8, 1.9], [2.2, 1.54]], "band's_warnings": ["neb_end_point"], "other_bands'_tops_eV": ["3.56", "3.60 (unfinished)", "3.81 (unfinished)", "4.35 (unfinished)", "4.46 (unfinished)"], "moved_with_spin": false, "rise_in_the_cell's_pressure_from_start_to_top_GPa": -0.05}}, {"cell": 1, "solution_energy_eV": {"r²SCAN": -0.7, "RPBE": -0.5}, "barrier_eV": {"r²SCAN": 2.4, "PBEsol": 2.4, "RPBE": 2.22}, "top_over_the_element_eV": {"r²SCAN": 1.7, "PBEsol": 1.43, "RPBE": 1.72}, "end_over_start_eV": {"r²SCAN": -1.59, "PBEsol": -1.52, "RPBE": -1.4}, "log10_of_the_hop's_rate_per_s": {"100 °C": {"r²SCAN": -19.5, "PBEsol": -19.5, "RPBE": -17.1, "spread": 2.4}, "400 °C": {"r²SCAN": -4.8, "PBEsol": -4.8, "RPBE": -3.5, "spread": 1.3}}, "in_r²SCAN": {"start's_distance_from_the_void_Å": 0.6, "at_the_start": {"neighbours": {"N": {"count": 6, "shortest_Å": 2.14, "mean_Å": 2.27}, "Nb": {"count": 10, "shortest_Å": 2.82, "mean_Å": 3.06}}, "charge_e": 1.82, "volume_Å³": 11.0, "moment_μB": 0.0, "atoms_near": "N 1.48 -1.28 0.86; N -1.28 0.90 -1.46; N -0.07 1.43 1.72; N 1.55 0.06 -1.78; N -0.23 -1.91 -1.38; N -2.03 -0.98 0.79; Nb -0.49 -2.63 0.88; Nb 0.49 2.03 -1.91; Nb -2.27 -0.95 -1.47; Nb -1.34 -0.04 2.66; Nb 2.96 0.63 -0.26; Nb 1.94 -2.11 -1.05; Nb -1.94 2.44 -0.14; Nb 1.67 0.18 2.63; Nb 1.30 2.87 0.94; N -0.15 3.41 -0.38; Nb 0.30 -0.83 -3.35; N -0.40 -2.06 2.87"}, "host_atoms_displaced_over_1_Å_at_the_start": {"N": 1}, "rise_in_the_cell's_pressure_on_insertion_GPa": 2.61, "estimated_change_at_a_relaxed_volume_eV": {"solution_energy": -0.12, "barrier": -0.06}, "at_the_top": {"neighbours": {"N": {"count": 5, "shortest_Å": 2.11, "mean_Å": 2.28}, "Nb": {"count": 9, "shortest_Å": 2.83, "mean_Å": 3.22}}, "charge_e": 1.84, "volume_Å³": 12.9, "moment_μB": 0.0, "atoms_near": "N -0.34 -0.27 2.06; N -0.05 -1.38 -1.66; N 0.94 1.23 -1.61; N -1.69 1.32 -0.77; N 1.74 -1.85 0.60; Nb 2.18 1.80 0.04; Nb -1.66 -1.78 1.73; Nb -3.00 -0.20 -0.38; Nb -0.37 0.14 -3.07; Nb 1.73 -2.32 -1.36; Nb 0.78 1.15 2.96; Nb -0.30 2.90 -1.50; N 2.68 -0.68 -2.06; N -0.94 2.57 2.20; Nb 1.21 -1.88 2.74"}, "moving_most_across_the_top": "the guest", "at_the_end": {"neighbours": {"N": {"count": 5, "shortest_Å": 2.15, "mean_Å": 2.22}, "Nb": {"count": 9, "shortest_Å": 2.84, "mean_Å": 3.18}}, "charge_e": 1.91, "volume_Å³": 12.3, "moment_μB": 0.0}, "jump_Å": 2.85, "neighbours_left_behind": 9, "other_atoms_that_moved_over_1_Å": ["Nb 2.9", "N 2.0", "Nb 1.3"], "band": [[0.0, 0.0], [0.2, 0.64], [0.4, 1.58], [1.3, 2.5], [2.4, 1.88], [2.7, -0.21], [2.9, -1.45]], "other_bands'_tops_eV": ["2.52", "3.96", "3.36 (unfinished)", "3.46 (unfinished)", "4.19 (unfinished)", "4.26 (unfinished)"], "moved_with_spin": false, "rise_in_the_cell's_pressure_from_start_to_top_GPa": 0.57}}, {"cell": 2, "solution_energy_eV": {"r²SCAN": -2.31, "PBEsol": -2.85, "RPBE": -2.1}, "barrier_eV": {"r²SCAN": 2.46, "PBEsol": 2.41, "RPBE": 2.55}, "top_over_the_element_eV": {"r²SCAN": 0.15, "PBEsol": -0.44, "RPBE": 0.45}, "end_over_start_eV": {"r²SCAN": 1.44, "PBEsol": 1.47, "RPBE": 1.67}, "log10_of_the_hop's_rate_per_s": {"100 °C": {"r²SCAN": -20.3, "PBEsol": -19.7, "RPBE": -21.6, "spread": 1.9}, "400 °C": {"r²SCAN": -5.3, "PBEsol": -4.9, "RPBE": -6.0, "spread": 1.1}}, "host_settled_in_another_run_by_eV": {"r²SCAN": 0.34}, "in_r²SCAN": {"start's_distance_from_the_void_Å": 0.2, "at_the_start": {"neighbours": {"N": {"count": 6, "shortest_Å": 2.25, "mean_Å": 2.34}, "Nb": {"count": 9, "shortest_Å": 3.02, "mean_Å": 3.18}}, "charge_e": 2.02, "volume_Å³": 12.2, "moment_μB": 0.0, "atoms_near": "N 1.55 -1.06 -1.23; N -1.17 -1.95 0.15; N -1.84 0.84 1.06; N 1.57 -0.07 1.66; N -1.30 0.33 -1.96; N 0.86 2.41 0.30; Nb 0.34 -0.50 -2.95; Nb 0.15 -2.77 -1.21; Nb -0.96 2.70 1.01; N 1.04 1.54 -2.45; Nb 2.66 -1.56 0.51; Nb -2.86 1.06 -0.89; Nb 2.72 1.52 0.91; Nb -2.82 -1.00 1.29; Nb 2.76 0.62 -1.79; Nb 0.74 -1.37 3.02"}, "host_atoms_displaced_over_1_Å_at_the_start": {"Nb": 1}, "rise_in_the_cell's_pressure_on_insertion_GPa": 1.88, "estimated_change_at_a_relaxed_volume_eV": {"solution_energy": -0.09, "barrier": 0.08}, "at_the_top": {"neighbours": {"N": {"count": 3, "shortest_Å": 2.08, "mean_Å": 2.12}, "Nb": {"count": 10, "shortest_Å": 2.68, "mean_Å": 3.27}}, "charge_e": 1.65, "volume_Å³": 14.4, "moment_μB": 0.0, "atoms_near": "N 1.88 0.61 -0.66; N -1.33 -0.80 1.41; N -1.54 0.24 -1.53; Nb 0.51 1.09 -2.40; Nb 0.21 -0.11 2.87; Nb -2.58 -1.32 -0.31; Nb 2.77 -0.03 1.17; N -1.67 2.05 1.60; N 1.72 1.39 2.24; Nb -2.46 2.00 -0.35; Nb 0.72 -2.80 -1.72; N -1.37 -2.83 -1.22; Nb 2.95 -0.85 -1.72; N 1.81 -1.31 2.73"}, "moving_most_across_the_top": "the guest", "at_the_end": {"neighbours": {"N": {"count": 4, "shortest_Å": 2.11, "mean_Å": 2.24}, "Nb": {"count": 11, "shortest_Å": 2.79, "mean_Å": 3.23}}, "charge_e": 1.65, "volume_Å³": 13.3, "moment_μB": 0.0}, "jump_Å": 2.29, "neighbours_left_behind": 7, "other_atoms_that_moved_over_1_Å": ["Nb 2.0", "N 1.4", "Nb 1.1"], "band": [[0.0, 0.0], [0.3, 0.23], [0.2, 0.21], [0.2, -0.03], [0.3, 0.18], [0.4, 0.24], [0.5, 0.11], [0.3, 0.82], [0.6, 1.12], [1.5, 2.44], [2.3, 1.54]], "band's_warnings": ["neb_end_point"], "other_bands'_tops_eV": ["3.09", "3.10", "3.10", "3.60 (unfinished)"], "moved_with_spin": false, "rise_in_the_cell's_pressure_from_start_to_top_GPa": -1.45}}, {"cell": 2, "doubts": ["Some of these results are doubtful; see the notes after them."], "solution_energy_eV": {"r²SCAN": -0.77, "PBEsol": -0.73, "RPBE": -0.52}, "barrier_eV": {"r²SCAN": 1.48, "PBEsol": 1.41, "RPBE": 1.55}, "top_over_the_element_eV": {"r²SCAN": 0.71, "PBEsol": 0.68, "RPBE": 1.03}, "end_over_start_eV": {"r²SCAN": 0.41, "PBEsol": 0.07, "RPBE": 0.42}, "log10_of_the_hop's_rate_per_s": {"100 °C": {"r²SCAN": -7.1, "PBEsol": -6.1, "RPBE": -8.0, "spread": 1.9}, "400 °C": {"r²SCAN": 2.1, "PBEsol": 2.6, "RPBE": 1.6, "spread": 1.0}}, "in_r²SCAN": {"start's_distance_from_the_void_Å": 0.6, "at_the_start": {"neighbours": {"N": {"count": 6, "shortest_Å": 2.2, "mean_Å": 2.31}, "Nb": {"count": 10, "shortest_Å": 2.76, "mean_Å": 3.11}}, "charge_e": 1.76, "volume_Å³": 12.3, "moment_μB": 0.0, "atoms_near": "N 1.45 0.99 -1.33; N 0.47 -1.16 1.94; N -1.93 1.03 0.76; N -1.05 0.40 -2.04; N -1.53 -1.74 0.31; N 1.32 -1.83 -0.82; Nb -1.62 -0.45 2.19; Nb 0.80 -0.63 -2.62; Nb -2.39 -1.14 -1.45; Nb -0.63 2.48 1.66; Nb 2.37 -1.80 1.00; Nb -2.36 1.84 -1.07; Nb 1.24 0.55 2.89; Nb -0.07 -3.08 0.91; Nb 2.14 2.45 0.00; Nb 0.23 2.19 -2.64"}, "host_atoms_displaced_over_1_Å_at_the_start": {"Nb": 2}, "rise_in_the_cell's_pressure_on_insertion_GPa": 3.23, "estimated_change_at_a_relaxed_volume_eV": {"solution_energy": -0.18, "barrier": 0.04}, "at_the_top": {"neighbours": {"N": {"count": 6, "shortest_Å": 2.2, "mean_Å": 2.29}, "Nb": {"count": 9, "shortest_Å": 2.79, "mean_Å": 3.15}}, "charge_e": 1.92, "volume_Å³": 12.6, "moment_μB": 0.0, "atoms_near": "N -1.50 -1.58 0.29; N 1.41 0.95 -1.42; N -1.70 1.15 0.91; N 0.54 -1.13 1.87; N -1.09 0.43 -2.04; N 1.28 -1.94 -0.90; Nb -1.59 -0.64 2.20; Nb 0.72 -0.68 -2.67; Nb -2.23 1.88 -0.94; Nb -2.38 -1.20 -1.54; Nb -0.11 -3.08 0.73; Nb 2.39 -1.95 0.86; Nb 2.08 2.48 -0.27; Nb 1.56 0.25 3.07; Nb 0.17 2.12 -2.82"}, "moving_most_across_the_top": "Nb, 4.2 Å from the guest", "at_the_end": {"neighbours": {"N": {"count": 4, "shortest_Å": 2.11, "mean_Å": 2.27}, "Nb": {"count": 10, "shortest_Å": 2.93, "mean_Å": 3.16}}, "charge_e": 1.68, "volume_Å³": 14.0, "moment_μB": 0.0}, "jump_Å": 2.59, "neighbours_left_behind": 10, "other_atoms_that_moved_over_1_Å": ["Nb 2.5"], "band": [[0.0, 0.0], [0.2, 0.57], [0.2, 1.47], [0.1, 0.57], [0.1, 0.06], [0.2, 0.27], [0.5, -0.01], [0.9, -0.05], [1.4, -0.02], [2.2, 0.46], [2.6, 0.3]], "band's_warnings": ["neb_electronic_states", "neb_end_point"], "other_bands'_tops_eV": ["4.83 (unfinished)", "4.97 (unfinished)", "5.56 (unfinished)"], "moved_with_spin": false, "rise_in_the_cell's_pressure_from_start_to_top_GPa": -0.43}, "notes_on_the_results": {"doubts": ["The motion across the top is chiefly that of other atoms, so the barrier of the hopping atom's own step may differ."]}}, {"cell": 3, "barrier_eV": {"PBEsol": 0.51, "RPBE": 0.46}, "end_over_start_eV": {"PBEsol": -0.37, "RPBE": -0.46}, "log10_of_the_hop's_rate_per_s": {"100 °C": {"r²SCAN": 7.6, "PBEsol": 6.0, "RPBE": 6.6, "spread": 1.6}, "400 °C": {"r²SCAN": 10.2, "PBEsol": 9.3, "RPBE": 9.7, "spread": 0.9}}, "in_r²SCAN": {"start's_distance_from_the_void_Å": 0.3, "at_the_start": {"neighbours": {"N": {"count": 7, "shortest_Å": 2.22, "mean_Å": 2.38}, "Nb": {"count": 11, "shortest_Å": 2.72, "mean_Å": 3.21}}, "charge_e": 1.82, "volume_Å³": 11.4, "moment_μB": 0.0, "atoms_near": "N 1.44 -1.64 0.39; N 1.34 0.49 -1.76; N 1.59 1.30 0.97; N -1.73 1.42 0.73; N -1.59 -1.16 1.40; N -1.17 -1.79 -1.15; N -1.67 0.88 -1.95; Nb -2.68 -0.36 -0.33; Nb 2.80 -0.02 -0.26; Nb -0.39 -0.64 -2.77; Nb 0.10 2.79 0.76; Nb 0.39 -2.03 2.14; Nb -1.37 0.53 2.69; Nb 0.85 -2.97 -1.11; N 0.73 3.03 -1.25; N 0.40 -0.43 3.42"}, "host_atoms_displaced_over_1_Å_at_the_start": {}, "rise_in_the_cell's_pressure_on_insertion_GPa": 1.94, "estimated_change_at_a_relaxed_volume_eV": {"solution_energy": -0.07, "barrier": 0.04}, "at_the_top": {"neighbours": {"N": {"count": 6, "shortest_Å": 2.1, "mean_Å": 2.38}, "Nb": {"count": 11, "shortest_Å": 2.74, "mean_Å": 3.25}}, "charge_e": 1.93, "volume_Å³": 12.0, "moment_μB": 0.0, "atoms_near": "N 1.26 1.28 1.10; N 1.01 -0.12 -1.87; N 1.14 -1.97 0.28; N -2.06 0.92 0.74; N 0.16 2.32 -1.12; Nb -0.48 2.53 0.94; N -2.06 0.42 -1.87; N -1.50 -2.31 -1.06; N -1.96 -1.66 1.52; Nb -2.88 -0.82 -0.22; Nb -0.83 -1.11 -2.70; Nb 0.10 -2.32 2.09; Nb 2.77 -1.05 -1.05; Nb 2.10 1.73 -1.78; Nb -1.75 0.09 2.75; Nb 1.07 0.85 3.06; Nb -0.69 1.81 -2.86"}, "moving_most_across_the_top": "Nb, 3.1 Å from the guest", "at_the_end": {"neighbours": {"N": {"count": 6, "shortest_Å": 2.08, "mean_Å": 2.23}, "Nb": {"count": 9, "shortest_Å": 2.83, "mean_Å": 3.26}}, "charge_e": 2.19, "volume_Å³": 11.3, "moment_μB": 0.0}, "jump_Å": 2.53, "neighbours_left_behind": 11, "other_atoms_that_moved_over_1_Å": ["Nb 2.3"], "band": [[0.0, 0.0], [0.1, 0.15], [0.3, 0.24], [0.6, 0.48], [0.7, -0.06], [0.8, 0.06], [1.4, 0.15], [1.8, -0.06], [1.9, 0.1], [2.2, -0.04], [2.5, -0.39]], "other_bands'_tops_eV": ["2.60 (unfinished)", "3.28 (unfinished)", "0.95 (unfinished)"], "moved_with_spin": false, "rise_in_the_cell's_pressure_from_start_to_top_GPa": -0.65}}, {"cell": 3, "solution_energy_eV": {"PBEsol": -1.11, "RPBE": -0.27}, "barrier_eV": {"r²SCAN": 2.47, "PBEsol": 2.44, "RPBE": 2.05}, "top_over_the_element_eV": {"r²SCAN": 1.5, "PBEsol": 1.33, "RPBE": 1.79}, "end_over_start_eV": {"r²SCAN": 2.11, "PBEsol": 2.19, "RPBE": 1.74}, "log10_of_the_hop's_rate_per_s": {"100 °C": {"r²SCAN": -20.5, "PBEsol": -20.1, "RPBE": -14.9, "spread": 5.6}, "400 °C": {"r²SCAN": -5.4, "PBEsol": -5.1, "RPBE": -2.2, "spread": 3.2}}, "in_r²SCAN": {"start's_distance_from_the_void_Å": 0.8, "at_the_start": {"neighbours": {"N": {"count": 6, "shortest_Å": 2.04, "mean_Å": 2.29}, "Nb": {"count": 10, "shortest_Å": 3.01, "mean_Å": 3.35}}, "charge_e": 2.17, "volume_Å³": 12.0, "moment_μB": 0.0, "atoms_near": "N 0.05 1.35 -1.53; N -1.82 -0.03 1.13; N 1.58 -1.24 0.92; N 0.81 -1.05 -1.91; N -1.79 -0.98 -1.36; N 1.30 1.77 1.34; Nb -2.00 -2.22 0.37; Nb -0.78 0.06 -2.96; Nb 2.51 0.32 1.92; Nb 2.70 -1.29 -1.14; Nb -1.31 2.78 -0.97; Nb -3.26 0.47 -0.61; Nb 0.65 -2.30 2.62; N -0.49 -3.48 -0.46; N -1.27 -2.33 2.39; Nb -2.21 1.57 2.33"}, "host_atoms_displaced_over_1_Å_at_the_start": {"N": 6, "Nb": 6}, "rise_in_the_cell's_pressure_on_insertion_GPa": 0.17, "estimated_change_at_a_relaxed_volume_eV": {"solution_energy": 0.0, "barrier": -0.09}, "at_the_top": {"neighbours": {"N": {"count": 5, "shortest_Å": 2.09, "mean_Å": 2.27}, "Nb": {"count": 7, "shortest_Å": 2.82, "mean_Å": 3.18}}, "charge_e": 2.09, "volume_Å³": 13.0, "moment_μB": 0.0, "atoms_near": "N -1.87 -0.18 -0.92; N 1.55 -1.44 0.04; N -0.59 1.42 1.59; N 1.45 1.61 -0.47; N -1.26 -2.37 0.45; Nb -2.38 1.44 0.42; Nb 2.85 0.13 -0.03; Nb 0.56 -2.94 0.93; N -0.50 -1.03 2.97; Nb 1.01 2.79 1.17; N 2.31 0.97 1.98; Nb -3.04 -1.37 0.64; N -0.02 0.98 -3.25; Nb -1.90 -2.31 -1.62; Nb 0.88 0.45 3.34"}, "moving_most_across_the_top": "the guest", "at_the_end": {"neighbours": {"N": {"count": 6, "shortest_Å": 2.14, "mean_Å": 2.34}, "Nb": {"count": 8, "shortest_Å": 2.78, "mean_Å": 3.13}}, "charge_e": 2.03, "volume_Å³": 12.2, "moment_μB": 0.0}, "jump_Å": 2.48, "neighbours_left_behind": 9, "other_atoms_that_moved_over_1_Å": ["N 1.1"], "band": [[0.0, 0.0], [0.2, 0.07], [0.4, 0.44], [0.6, 0.73], [0.9, 1.29], [1.2, 1.79], [1.6, 2.24], [1.9, 2.42], [2.3, 2.13], [2.5, 2.04], [2.5, 2.08]], "band's_warnings": ["neb_end_point"], "other_bands'_tops_eV": ["2.42", "2.42"], "moved_with_spin": false, "rise_in_the_cell's_pressure_from_start_to_top_GPa": 1.98}}], "run_times": ["a search for paths on the learned potential PET-MAD-S 1.6 (113 atoms): 4,942 s on 16 vCPUs (Intel Xeon).", "r²SCAN relaxations and elastic bands in our DFT code, for a guest in a void, 18 runs (113 atoms): 24 to 107 s each on one H100.", "searches for saddles and their ends with a learned potential, and not DFT, 8 runs (113 atoms): 15 to 119 s each on one shared H100.", "searches for lower electronic states, and single points in r²SCAN, PBEsol and RPBE, in our DFT code, 6 runs (113 atoms): 78 to 98 s each on one H100.", "a search for paths on the learned potential PET-MAD-S 1.6, 3 runs (113 atoms): 1,825 to 2,259 s each on 4 vCPUs (AMD EPYC).", "r²SCAN relaxation of an element's crystal in our DFT code (2 atoms): 12 s on 8 vCPUs (AMD EPYC).", "PBEsol relaxation of an element's crystal in our DFT code (2 atoms): 8 s on 8 vCPUs (AMD EPYC).", "RPBE relaxation of an element's crystal in our DFT code (2 atoms): 9 s on 8 vCPUs (AMD EPYC).", "searches for lower electronic states, and single points in r²SCAN, PBEsol and RPBE, in our DFT code, 3 runs (112 atoms): 28 to 33 s each on one H200."]}